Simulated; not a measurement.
{"formula": "Sr3(BO3)P", "space_group": "P6_3/mmc", "property": "point defect", "of": {"defect": "P on O's site"}, "method": {"name": "HSE06 supercell at one k-point, with the atoms held where r²SCAN left them after a search in PBEsol, and corrected for its size", "program": "VASP 6.6.1, with our DFT code for the band gap and the permittivities, and pydefect 0.10.1 for the correction", "known_error": "This sort of defect wasn't checked systematically, but donors' levels deeper than 0.1 eV were 0.3 eV from measured ones on average, and anion vacancies' 0.5 eV."}, "notes": ["Charges from +3 to −1 were calculated, in a supercell of 64 atoms whose images lie 10.5 Å apart. There, at one mean-value k-point, away from Γ, VASP relaxed 16 defect structures with PBEsol, and then, with r²SCAN, the best at each charge that the defect held. A relaxation stops, often at its first step in the second functional, once it is predicted to gain under 4 meV more in the first or 8 meV in the second, and that gain is counted. One that runs out of steps may have up to 50 meV left. The size correction (after Kumagai and Oba) uses a static permittivity of 10.5 to 12.6 by axis.", "The remaining notes are on the crystal's structure and ground state.", "The gap in r²SCAN is typically 20 to 30% too narrow, by our tests."], "caution": "Some of these results are doubtful; see the notes after them.", "values": {"host_band_gap_eV": 2.91, "stable_charges": [3, 1, -1], "transition_levels": [{"charges": "+3/+1", "above_valence_band_eV": 0.47, "below_conduction_band_eV": 2.43}, {"charges": "+1/-1", "above_valence_band_eV": 1.7, "below_conduction_band_eV": 1.21}]}, "structure": {"cell": {"a": 5.262, "c": 12.742}, "sites": [["Sr", "2b", 0, 0, 0.25], ["Sr", "4f", "1/3", "2/3", 0.6009], ["B", "2c", "1/3", "2/3", 0.25], ["P", "2a", 0, 0, 0], ["O", "6h", 0.4845, 0.969, 0.25]], "relaxed_in": "r²SCAN", "starting_structure": "a measured one from the Crystallography Open Database"}, "ground_state": {"method": "r²SCAN", "program": "our DFT code", "energy_above_hull_meV_per_atom": 0, "magnetic_order": "none"}, "notes_on_the_results": {"notes": ["VASP then ran HSE06 on five of the defect's structures and on the perfect cell, with the atoms held. Those are the states that were stable in r²SCAN or might become so, and the hybrid hasn't tested any other charge. The valence-band top is the perfect cell's highest level, moved by r²SCAN's step from its k-point to the true top, and the gap of 2.9 eV is HSE06's by our DFT code.", "As the Fermi level rises through the gap, the defect's charge goes from +3 to +1, then −1. (+3/+1) lies 0.47 eV above the valence-band top and 2.43 eV below the conduction-band bottom. It takes more than one electron at once (negative U), and there the charge +2 lies 0.21 eV higher. (+1/−1) lies 1.70 eV above the valence-band top and 1.21 eV below the conduction-band bottom. It takes more than one electron at once (negative U), and there the charge 0 lies 0.17 eV higher.", "Counting from the valence-band top, the study from r²SCAN's energies, in the same gap, has (+3/+1) at 0.42 eV; (+1/−1) at 1.65 eV.", "At a charge of −1, it has 1 B at 1.84 Å, where O had 1 B at 1.38 Å, and lies 1.7 Å off the site. At a charge of +1, it has 1 B at 1.93 Å, 1 P at 2.30 Å and 2 Sr at 2.76 to 2.83 Å, where O had 1 B at 1.38 Å and 1 Sr at 2.52 Å, and lies 2.1 Å off the site. At a charge of +3, it has 1 B at 1.96 Å, 2 P at 2.26 Å and 1 Sr at 2.81 Å, where O had 1 B at 1.38 Å and 1 Sr at 2.52 Å, and lies 2.1 Å off the site.", "At a charge of +1 and +3 it has moved so far that it is really an interstitial beside a vacancy. Only the nearest neighbours are listed, so longer bonds may be left out.", "HSE06 often makes so wide a gap too narrow, by a few tenths of an eV or, in the widest, by over 2 eV, so levels may lie further from one edge or both than is given, and one just inside the true gap may be missed."]}, "run_times": {"this_property": ["Our DFT code, r²SCAN single point (16 atoms, 50 k-points): 11 s on 4 vCPUs (AMD EPYC).", "Our DFT code, HSE06 single point with band energies (16 atoms, 50 k-points, bands at 2 k-points): 55 s on 16 vCPUs (AMD EPYC).", "Our DFT code, r²SCAN single point with band energies (16 atoms, 108 k-points, bands at 4 k-points): 12 s on 4 vCPUs (AMD EPYC).", "Our DFT code, r²SCAN DFPT Γ-point phonons, permittivity and Born charges with their ground state (16 atoms, 75 k-points, further k-points of its own for the field's response): 39 s on 16 vCPUs (AMD EPYC).", "pydefect, finite-size charge corrections, 22 runs: 2 to 4 s each on 4 vCPUs (AMD EPYC), summing to 53 s.", "Its runs, timed or not, include those on the perfect crystal, and the semilocal search for the defect's structures."]}}